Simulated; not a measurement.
{"title": "First ligand exchange, on hydroxylated α-Al₂O₃(0001), with 15.3 bridging OH per nm²: ScCp₃ binds at O–H and loses Cp as CpH", "sort": "first ligand exchange", "process": "Steps of this sort occur in a precursor's half-cycle of atomic layer deposition. These molecules and this surface are one of many combinations that were calculated for comparison, and need not be a working process.", "equation": "O–H* + ScCp₃ → O–Sc(C₅H₅)₂* + CpH", "notation": "A star marks what is bound to the surface. Cp is cyclopentadienyl.", "surface": "hydroxylated α-Al₂O₃(0001), with 15.3 bridging OH per nm²", "molecules": ["ScCp₃, tris(cyclopentadienyl)scandium", "CpH, cyclopentadiene"], "series": [{"series": "on several surfaces: ScCp₃ binds at X–H and loses Cp as CpH", "what_changes": "the surface", "here": "hydroxylated α-Al₂O₃(0001), with 15.3 bridging OH per nm²"}, {"series": "on hydroxylated α-Al₂O₃(0001), with 15.3 bridging OH per nm²: M(C₅H₅)₃ binds at O–H and loses Cp as CpH", "what_changes": "the central atom M", "here": "Sc"}], "method": {"slab": "The slab was cut from the bulk crystal, with 4 Al–O₃–Al layers, of which the lowest is held. Each outer Al was replaced by three H. Its back is bare and relaxed. The cell has r²SCAN+rVV10's own lattice constants. For this record DFT relaxed all but the 35 held atoms of the slab's 154 (Al₄₉H₂₁O₈₄), in a periodic cell of 12.58 by 12.58 Å at 120° (1.37 nm²) that is 25 Å high. Any DFT that went into making the slab beforehand, as for its lattice constants, was done in our DFT code, another plane-wave PAW code.", "dft": "Plane-wave PAW DFT in VASP 6.6.1, with a cutoff of 500 eV, the Γ point alone, Gaussian smearing of 0.01 eV and a dipole correction. Each gas is one molecule in a box, at the same cutoff. The PAW datasets are VASP's Al, C_GW_new, H_GW, O_GW_new and Sc_sv_GW, whose projectors are applied in real space on slabs. Structures were converged on r²SCAN+rVV10's own forces, to 0.03 eV/Å unless a doubt says otherwise, by our optimiser, in which a learned potential only chooses the next point. Each energy is then a single point from a fresh start, with its total moment held at a whole number. Where a closed shell on a slab had orbitals that polarise easily, or a narrow gap, a start with opposed moments was tried too, and a triplet if that won, if the gap was narrow or, in r²SCAN+rVV10, if one atom had filled and empty levels close together. A molecule with a small gap was tried at other total moments. Other methods began from r²SCAN+rVV10's moments, and on a slab kept an open shell's total. The lowest state is given, and that search can miss a lower one. The values in HSE06-D3(BJ), rev-vdW-DF2 and RPBE are such single points on r²SCAN+rVV10's structures, and not those methods' own minima or saddles. RPBE has no dispersion term, so can put a state that dispersion binds, as it does a large adsorbed molecule, far too high. Short launches in RPBE start each run, seed its spins, and print the charges of r²SCAN+rVV10's orbitals, which they then hold still. Their energies and forces, of which VASP can warn, aren't used.", "search": "Paths were searched with the potential PET-MAD (PET-MAD-S 1.6, learned from r²SCAN without spin), with D3(BJ) added. From 28 choices of reacting atoms it relaxed 205 poses with the bonds half made, tried to climb from 37 of them to saddles, and drove the bonds from 20 other starts, and found 35 paths, repeats included. The choices were of these sorts: at an OH bonded to two Al, with that group's own hydrogen; at an OH bonded to two Al, with the proton of a neighbour, an OH bonded to two Al; at an OH bonded to two Al, with that group's own hydrogen, from a start that also touches an OH bonded to two Al. A second learned potential made 191 further searches for saddles and relaxed 200 poses of the adsorbed gas. 6 of the lowest paths were then tried in DFT. The record gives one that runs downhill from the gas if there is one, and otherwise the lowest, preferring those without side reactions. Each saddle has a negative curvature in DFT, and was followed down on both sides. A lower path, or another reaction altogether, may exist. Any barrier between the gas and the path's start wasn't searched for in DFT.", "zero_point_terms": "They are harmonic, from the vibrations of 18 atoms at and around the reacting bonds, with all the others held. Each is for r²SCAN+rVV10's own states, and needn't suit a method whose value is between others. None is given for a value whose free molecule isn't wholly among those atoms. DFT's are from central differences of 0.03 Å, which soften the turning of an X–H, so that a free H₂'s or HF's reads up to about 200i cm⁻¹. "}, "known_errors": ["This sort of step missed our check against measurements. Against 4 measured apparent activation energies, of silanes with silica's OH and of water with Al–CH₃, with zero-point terms added, r²SCAN+rVV10 was off by 0.27 eV on average (31% of their mean size), and too low in 2. On the same structures the error was 0.26 eV (30%) in HSE06-D3(BJ), 0.28 eV (33%) in rev-vdW-DF2, 0.48 eV (56%) in RPBE. Of 5 differences over 0.3 eV between those cases, r²SCAN+rVV10 had the right sign in 3, and was off by 0.45 eV (55%) on average. One reference was measured in supercritical CO₂, and one is our slope through two measured rates. No barrier of a metal precursor, or on a nitride, was checked. As a rough test of energies, one molecule's ligand exchanges in r²SCAN+rVV10 released this share of a whole cycle's measured heat, which includes the film's condensation: 72% for Al₂O₃. These checks, and any counts of repeated searches, are from calculations in our DFT code, another code. On our DFT code's structures for 81 cases, VASP's barriers and energies differed from that code's by a mean 0.016 eV in r²SCAN+rVV10 (1.4% of their mean size), by 0.009 eV or less in HSE06-D3(BJ) and RPBE (under 1%), and by 0.031 eV in rev-vdW-DF2 (3%). In the 38 quickest of 64 cases that were repeated whole, r²SCAN+rVV10's values differed by a median 0.013 eV (1%). But three of those searches ended with another path or site, and had values up to fourfold, or 1.5 eV, apart.", "In 97 random steps of this kind, searched with one potential, a second search with twice the tries found a path more than 0.1 eV lower, or one with no barrier, in 16, where barriers averaged 0.9 eV. Three slower ones hadn't ended, and neither search can find a mechanism that wasn't among its routes.", "In our DFT code, a finer k-mesh moved barriers and reaction energies by under 0.01 eV on average (under 1%), and by 0.17 eV at most.", "Energies are electronic ones, extrapolated to no smearing, with no zero-point, thermal or entropy terms and no spin–orbit coupling. They hold for this slab and coverage, and the slab's size wasn't varied for this case."], "doubts": ["Some of these results are doubtful; see the notes after them."], "reacting_bonds": {"site_and_mechanism": "at an OH bonded to two Al, with that group's own hydrogen, from a start that also touches an OH bonded to two Al", "bonds_to_form": ["H135–C166", "Sc155–O114"], "bonds_to_break": ["O114–H135"], "pairs_that_the_search_drew_together": ["Sc155–O128"], "bonds_free_to_break_or_stay": ["Sc155–C166", "Sc155–C167", "Sc155–C168", "Sc155–C169", "Sc155–C170"]}, "outcome": "Two saddles were found on the path.", "values": [{"quantity": "barrier", "definition": "The energy of saddle 1 less that of the path's start. It's the path's largest rise from a minimum to a later saddle. In HSE06-D3(BJ) and RPBE, another of the path's saddles or minima gives a larger value, which is the one given.", "eV": {"r²SCAN+rVV10": 0.92, "HSE06-D3(BJ)": 0.98, "rev-vdW-DF2": 0.92, "RPBE": 1.78}}, {"quantity": "saddle's energy from the gas", "definition": "The energy of saddle 1 less that of the reactants apart. It's negative where the saddle lies below the gas's level. In RPBE, another of the path's saddles or minima gives a larger value, which is the one given.", "eV": {"r²SCAN+rVV10": 0.06, "HSE06-D3(BJ)": -0.21, "rev-vdW-DF2": 0.17, "RPBE": 2.24}, "agreement": "The slab's 3 methods with dispersion disagree on the sign, and span 0.38 eV. RPBE, without dispersion, has the same sign as r²SCAN+rVV10."}, {"quantity": "reverse barrier", "definition": "The energy of saddle 1 less that of the path's end. It's the largest such rise on the way back from the path's end. In RPBE, another of the path's saddles or minima gives a larger value, which is the one given.", "eV": {"r²SCAN+rVV10": 1.48, "HSE06-D3(BJ)": 1.54, "rev-vdW-DF2": 1.52, "RPBE": 1.79}, "agreement": "The slab's 3 methods with dispersion span 0.06 eV, or 4% of r²SCAN+rVV10's value.", "zero_point_term_to_add_eV": {"r²SCAN+rVV10": 0.0}}, {"quantity": "largest rise", "definition": "Each method's own largest rise from one state to a later one, between the reactants and the products, among the states that it calculated. In r²SCAN+rVV10 it's from the path's start to saddle 1.", "eV": {"r²SCAN+rVV10": 0.92, "HSE06-D3(BJ)": 0.98, "rev-vdW-DF2": 0.92, "RPBE": 2.24}}, {"quantity": "adsorption energy", "definition": "The energy of the path's start less that of the reactants apart. It's negative where the gas binds, before it reacts. Only places near the reacting sites were searched.", "eV": {"r²SCAN+rVV10": -0.86, "HSE06-D3(BJ)": -1.0, "rev-vdW-DF2": -0.74, "RPBE": 0.45}, "agreement": "The slab's 3 methods with dispersion agree on the sign, and span 0.26 eV, or 30% of r²SCAN+rVV10's value. RPBE, without dispersion, has the opposite sign to r²SCAN+rVV10."}, {"quantity": "reaction energy", "definition": "The energy of the products apart less that of the reactants apart. It's negative where the step releases energy. The surface after was relaxed from this path's end, and may not be in its lowest form.", "eV": {"r²SCAN+rVV10": -0.83, "HSE06-D3(BJ)": -1.1, "rev-vdW-DF2": -0.8, "RPBE": 0.12}, "agreement": "The slab's 3 methods with dispersion agree on the sign, and span 0.30 eV, or 36% of r²SCAN+rVV10's value. RPBE, without dispersion, has the opposite sign to r²SCAN+rVV10."}, {"quantity": "reaction energy before anything leaves", "definition": "The energy of the path's end less that of the reactants apart.", "eV": {"r²SCAN+rVV10": -1.42, "HSE06-D3(BJ)": -1.75, "rev-vdW-DF2": -1.35, "RPBE": 0.45}, "agreement": "The slab's 3 methods with dispersion agree on the sign, and span 0.40 eV, or 28% of r²SCAN+rVV10's value. RPBE, without dispersion, has the opposite sign to r²SCAN+rVV10."}, {"quantity": "desorption energy of what leaves", "definition": "The energy of the products apart less that of the path's end. It includes the surface's relaxation afterwards, and no barrier to it was searched for.", "eV": {"r²SCAN+rVV10": 0.6, "HSE06-D3(BJ)": 0.65, "rev-vdW-DF2": 0.55, "RPBE": -0.33}}], "notes": ["Where two minima follow each other on the path, the saddle between them wasn't located. They can differ in conformation or in bonding.", "A separate search over sites and conformers found no product of this equation alone that lies more than 0.05 eV below this path's.", "The first search's path had its top at +0.06 eV from the reactants apart in r²SCAN+rVV10, and a saddle at which none of the step's bonds was clearly changing. So the search was repeated from another seed. That gave a path whose saddles and end reach +0.52 eV, and whose last energy, with any further reactions, is -0.19 eV. It was less sound or not clearly better, so this record gives the first. The first's last energy is -0.83 eV.", "No rate is given, since the barrier or the vibrations that were calculated don't support one.", "HSE06-D3(BJ)'s exact exchange is on VASP's coarser grid (PRECFOCK = Fast). "], "states": {"about": "All of these are r²SCAN+rVV10's, unless a key names another method. An atom's number is its place in the cell, and a bonded neighbour is any atom within about 1.3 times the sum of the covalent radii, which at a saddle can be a mere contact. Energies count from the surface before the step, with any arriving gas far away. An imaginary wavenumber is from DFT's curvature along a direction that the optimiser's model gave, so its size is roughly a lower limit. Stiff vibrations are the harmonic ones above 1300 cm⁻¹, of the atoms around the reacting bonds alone. A slab's gap and edges are those of the whole thin slab at its k-points, surface states and underside included, so they aren't the material's own. Where a molecule has no bound empty level, its LUMO is a state of its box. The dipole is the whole cell's, and is positive where its positive end is on top. Bader's charges are from VASP's smooth valence density, in basins that critic2 found, and in tests lay up to 0.23 e from those of our DFT code (about 6% of Si's, and 10% of H's). Bader's charges are left out where their basins were doubtful, and on a slab with covalent bonds between like atoms, where their signs can mislead. Hirshfeld's are on another scale, and are usually several times smaller. ", "in_order": [{"state": "the surface before the step", "is": "a minimum", "lengths_Å": {"O114–H135": 0.96}, "stiff_vibrations_per_cm": [3583, 3807], "bonded_neighbours_Å": {"O114": "H135 0.96, Al110 1.83, Al100 1.94", "O128": "H151 0.97, Al109 1.82, Al100 1.92", "H135": "O114 0.96"}, "bader_charges_e": {"O114": -1.45, "O128": -1.53, "H135": 0.61}, "hirshfeld_charges_e": {"O114": -0.26, "O128": -0.3, "H135": 0.15}, "gap_eV": {"r²SCAN+rVV10": 4.97, "HSE06-D3(BJ)": 5.65}, "band_edges_from_the_vacuum_eV": {"r²SCAN+rVV10": {"highest_filled": -5.57, "lowest_empty": -0.6}, "HSE06-D3(BJ)": {"highest_filled": -6.32, "lowest_empty": -0.67}}, "dipole_e_Å": 0.85}, {"state": "the arriving gas", "is": "a molecule of ScC₁₅H₁₅", "lengths_Å": {"Sc155–C166": 2.58, "Sc155–C167": 2.52, "Sc155–C168": 2.53, "Sc155–C169": 2.58, "Sc155–C170": 2.65}, "bonded_neighbours_Å": {"Sc155": "15 C at 2.52 to 2.66", "C166": "H171 1.08, C170 1.41, C167 1.42, Sc155 2.58", "C167": "H172 1.08, C168 1.41, C166 1.42, Sc155 2.52", "C168": "H173 1.08, C167 1.41, C169 1.42, Sc155 2.53", "C169": "H174 1.08, C170 1.41, C168 1.42, Sc155 2.58", "C170": "H175 1.08, C166 1.41, C169 1.41, Sc155 2.65"}, "hirshfeld_charges_e": {"C166": -0.11, "C167": -0.12, "C168": -0.11, "C169": -0.11, "C170": -0.1}, "homo_lumo_gap_eV": {"r²SCAN+rVV10": 2.18, "HSE06-D3(BJ)": 3.05}}, {"state": "the path's start", "is": "a minimum", "energy_eV": -0.86, "lengths_Å": {"H135–C166": 3.51, "Sc155–O114": 4.13, "O114–H135": 0.97, "Sc155–O128": 4.92, "Sc155–C166": 2.5, "Sc155–C167": 2.55, "Sc155–C168": 2.66, "Sc155–C169": 2.63, "Sc155–C170": 2.56}, "bonded_neighbours_Å": {"O114": "H135 0.97, Al110 1.82, Al100 1.94", "O128": "H151 0.97, Al109 1.81, Al100 1.90", "H135": "O114 0.97", "Sc155": "15 C at 2.50 to 2.68", "C166": "H171 1.08, C170 1.41, C167 1.42, Sc155 2.50", "C167": "H172 1.09, C168 1.41, C166 1.42, Sc155 2.55", "C168": "H173 1.08, C169 1.41, C167 1.41, Sc155 2.66", "C169": "H174 1.08, C168 1.41, C170 1.42, Sc155 2.63", "C170": "H175 1.08, C166 1.41, C169 1.42, Sc155 2.56"}, "hirshfeld_charges_e": {"O114": -0.28, "O128": -0.28, "H135": 0.11, "C166": -0.12, "C167": -0.11, "C168": -0.1, "C169": -0.1, "C170": -0.11}, "gap_eV": {"r²SCAN+rVV10": 2.23, "HSE06-D3(BJ)": 3.11}, "dipole_e_Å": 0.66}, {"state": "intermediate 1", "is": "a minimum", "energy_eV": -0.79, "lengths_Å": {"H135–C166": 3.43, "Sc155–O114": 4.14, "O114–H135": 0.97, "Sc155–O128": 4.87, "Sc155–C166": 2.43, "Sc155–C167": 3.09, "Sc155–C168": 3.51, "Sc155–C169": 3.2, "Sc155–C170": 2.51}}, {"state": "saddle 1", "is": "a saddle", "energy_eV": 0.06, "lengths_Å": {"H135–C166": 2.79, "Sc155–O114": 2.3, "O114–H135": 0.98, "Sc155–O128": 3.4, "Sc155–C166": 2.39, "Sc155–C167": 3.07, "Sc155–C168": 4.04, "Sc155–C169": 4.16, "Sc155–C170": 3.31}, "angles_deg": {"O114–H135–C166": 108, "Sc155–C166–H135": 62, "H135–O114–Sc155": 102, "C166–Sc155–O114": 87, "C167–Sc155–O114": 79, "C168–Sc155–O114": 95, "C169–Sc155–O114": 109, "C170–Sc155–O114": 110}, "bonded_neighbours_Å": {"O114": "H135 0.98, Al110 1.90, Al100 2.36, Sc155 2.30", "O128": "H151 0.97, Al109 1.83, Al100 1.89", "H135": "O114 0.98", "Sc155": "O114 2.30, 8 C at 2.39 to 2.54", "C166": "H171 1.10, C170 1.43, C167 1.45, Sc155 2.39", "C167": "H172 1.08, C168 1.39, C166 1.45", "C168": "H173 1.08, C167 1.39, C169 1.42", "C169": "H174 1.08, C170 1.38, C168 1.42", "C170": "H175 1.08, C169 1.38, C166 1.43"}, "hirshfeld_charges_e": {"O114": -0.3, "O128": -0.28, "H135": 0.1, "C166": -0.18, "C167": -0.11, "C168": -0.08, "C169": -0.09, "C170": -0.08}, "gap_eV": {"r²SCAN+rVV10": 2.79, "HSE06-D3(BJ)": 3.71}, "dipole_e_Å": -0.24, "other_bonds_since_the_reactants": "Al100–O114, Sc155–C158, Sc155–C159 and Sc155–C160 parted"}, {"state": "intermediate 2", "is": "a minimum", "energy_eV": -0.38, "lengths_Å": {"H135–C166": 2.58, "Sc155–O114": 2.4, "O114–H135": 0.97, "Sc155–O128": 2.52, "Sc155–C166": 2.46, "Sc155–C167": 3.2, "Sc155–C168": 4.2, "Sc155–C169": 4.31, "Sc155–C170": 3.41}, "other_bonds_since_the_reactants": "O121–Sc155 formed, and Sc155–C158, Sc155–C159 and Sc155–C160 parted"}, {"state": "intermediate 3", "is": "a minimum", "energy_eV": -0.99, "lengths_Å": {"H135–C166": 3.64, "Sc155–O114": 2.27, "O114–H135": 0.99, "Sc155–O128": 2.21, "Sc155–C166": 4.04, "Sc155–C167": 4.88, "Sc155–C168": 6.13, "Sc155–C169": 6.21, "Sc155–C170": 5.05}, "bonded_neighbours_Å": {"O114": "H135 0.99, Al110 1.89, Al100 1.99, Sc155 2.27", "O128": "H151 0.98, Al109 1.88, Al100 2.03, Sc155 2.21", "H135": "O114 0.99", "Sc155": "O128 2.21, O121 2.25, O114 2.27, C176 2.46, C180 2.47, C179 2.47, C177 2.47, C178 2.47, C157 2.52, C156 2.57", "C166": "H171 1.08, C167 1.41, C170 1.42", "C167": "H172 1.09, C168 1.41, C166 1.41", "C168": "H173 1.09, C167 1.41, C169 1.41", "C169": "H174 1.08, C168 1.41, C170 1.41", "C170": "H175 1.09, C169 1.41, C166 1.42"}, "hirshfeld_charges_e": {"O114": -0.28, "O128": -0.29, "H135": 0.13, "C166": -0.11, "C167": -0.11, "C168": -0.1, "C169": -0.1, "C170": -0.1}, "gap_eV": {"r²SCAN+rVV10": 1.95, "HSE06-D3(BJ)": 2.9}, "dipole_e_Å": -0.52, "other_bonds_since_the_reactants": "O121–Sc155 formed, and Sc155–C158, Sc155–C159 and Sc155–C160 parted"}, {"state": "saddle 2", "is": "a saddle", "energy_eV": -0.14, "lengths_Å": {"H135–C166": 1.52, "Sc155–O114": 2.19, "O114–H135": 1.21, "Sc155–O128": 2.23, "Sc155–C166": 2.81, "Sc155–C167": 3.9, "Sc155–C168": 5.06, "Sc155–C169": 5.05, "Sc155–C170": 3.87}, "angles_deg": {"O114–H135–C166": 163, "Sc155–C166–H135": 54, "H135–O114–Sc155": 78, "C166–Sc155–O114": 64, "C167–Sc155–O114": 61, "C168–Sc155–O114": 61, "C169–Sc155–O114": 66, "C170–Sc155–O114": 70}, "imaginary_wavenumber_per_cm": 1218, "bonded_neighbours_Å": {"O114": "H135 1.21, Al110 1.85, Al100 2.04, Sc155 2.19", "O128": "H151 0.98, Al109 1.85, Al100 1.98, Sc155 2.23", "H135": "O114 1.21, Sc155 2.27", "Sc155": "O114 2.19, O128 2.23, O121 2.34, H135 2.27, H171 2.29, 8 C at 2.46 to 2.81", "C166": "H171 1.10, C167 1.46, C170 1.46, Sc155 2.81", "C167": "H172 1.08, C168 1.37, C166 1.46", "C168": "H173 1.09, C167 1.37, C169 1.44", "C169": "H174 1.08, C170 1.37, C168 1.44", "C170": "H175 1.08, C169 1.37, C166 1.46"}, "hirshfeld_charges_e": {"O114": -0.33, "O128": -0.28, "H135": 0.06, "C166": -0.12, "C167": -0.05, "C168": -0.07, "C169": -0.07, "C170": -0.06}, "gap_eV": {"r²SCAN+rVV10": 2.76, "HSE06-D3(BJ)": 3.62}, "dipole_e_Å": -0.24, "other_bonds_since_the_reactants": "O121–Sc155 and Sc155–H171 formed, and Sc155–C158, Sc155–C159 and Sc155–C160 parted"}, {"state": "the path's end", "is": "a minimum", "energy_eV": -1.42, "lengths_Å": {"H135–C166": 1.1, "Sc155–O114": 2.0, "O114–H135": 3.69, "Sc155–O128": 2.19, "Sc155–C166": 4.46, "Sc155–C167": 4.86, "Sc155–C168": 6.12, "Sc155–C169": 6.59, "Sc155–C170": 5.78}, "bonded_neighbours_Å": {"O114": "Al110 1.80, Al100 1.90, Sc155 2.00", "O128": "H151 0.98, Al109 1.84, Al100 2.08, Sc155 2.19", "H135": "C166 1.10", "Sc155": "O114 2.00, O128 2.19, O121 2.25, C179 2.49, C180 2.50, C178 2.51, C176 2.51, C177 2.52, C156 2.60, C157 2.71", "C166": "H171 1.10, H135 1.10, C170 1.50, C167 1.50", "C167": "H172 1.08, C168 1.35, C166 1.50", "C168": "H173 1.08, C167 1.35, C169 1.46", "C169": "H174 1.09, C170 1.35, C168 1.46", "C170": "H175 1.08, C169 1.35, C166 1.50"}, "hirshfeld_charges_e": {"O114": -0.43, "O128": -0.29, "H135": 0.06, "C166": -0.06, "C167": -0.04, "C168": -0.04, "C169": -0.04, "C170": -0.04}, "gap_eV": {"r²SCAN+rVV10": 2.65, "HSE06-D3(BJ)": 3.44}, "dipole_e_Å": -0.07, "other_bonds_since_the_reactants": "O121–Sc155 formed, and Sc155–C158, Sc155–C159 and Sc155–C160 parted"}, {"state": "the surface after the step", "is": "a minimum", "lengths_Å": {"Sc155–O114": 2.01, "Sc155–O128": 2.21}, "stiff_vibrations_per_cm": [3482], "bonded_neighbours_Å": {"O114": "Al110 1.80, Al100 1.89, Sc155 2.01", "O128": "H151 0.98, Al109 1.84, Al100 2.09, Sc155 2.21", "Sc155": "O114 2.01, O128 2.21, O121 2.25, C179 2.47, C180 2.49, C176 2.50, C178 2.51, C177 2.51, C156 2.60, C157 2.70"}, "hirshfeld_charges_e": {"O114": -0.43, "O128": -0.29}, "gap_eV": {"r²SCAN+rVV10": 3.0, "HSE06-D3(BJ)": 3.8}, "band_edges_from_the_vacuum_eV": {"r²SCAN+rVV10": {"highest_filled": -5.01, "lowest_empty": -2.01}, "HSE06-D3(BJ)": {"highest_filled": -5.38, "lowest_empty": -1.58}}, "dipole_e_Å": -0.16, "other_bonds_since_the_reactants": "O121–Sc155 formed, and Sc155–C158, Sc155–C159 and Sc155–C160 parted"}, {"state": "the leaving gas", "is": "a molecule of C₅H₆", "lengths_Å": {"H135–C166": 1.1}, "bonded_neighbours_Å": {"H135": "C166 1.10", "C166": "H171 1.10, H135 1.10, C167 1.50, C170 1.50", "C167": "H172 1.08, C168 1.35, C166 1.50", "C168": "H173 1.08, C167 1.35, C169 1.46", "C169": "H174 1.08, C170 1.35, C168 1.46", "C170": "H175 1.08, C169 1.35, C166 1.50"}, "hirshfeld_charges_e": {"H135": 0.06, "C166": -0.07, "C167": -0.05, "C168": -0.06, "C169": -0.06, "C170": -0.05}, "homo_lumo_gap_eV": {"r²SCAN+rVV10": 4.14, "HSE06-D3(BJ)": 4.99}}]}, "structures": {"about": "Positions in Å of the reacting groups and the atoms that hold them, with the vacuum along +z. The slab is periodic in its plane, so two bonded atoms may be printed a cell apart. The minima and saddles are r²SCAN+rVV10's.", "the path's start": "Al100 1.80 5.20 11.40; Al109 3.57 3.13 11.71; Al110 2.73 7.79 11.72; O114 1.62 6.68 12.65; O121 0.63 4.26 12.59; O128 3.18 4.66 12.58; H135 0.82 7.22 12.70; H151 3.94 5.28 12.59; Sc155 1.21 6.37 16.75; C156 -0.58 4.84 15.65; C157 0.54 4.05 16.01; C158 0.60 4.01 17.42; C159 -0.47 4.79 17.92; C160 -1.22 5.25 16.82; H161 -0.91 5.09 14.64; H162 1.22 3.55 15.33; H163 1.33 3.48 18.02; H164 -0.71 4.94 18.97; H165 -2.10 5.87 16.87; C166 -0.42 8.06 15.88; C167 0.86 8.62 15.60; C168 1.43 9.02 16.82; C169 0.56 8.66 17.86; C170 -0.60 8.10 17.28; H171 -1.10 7.66 15.15; H172 1.35 8.70 14.63; H173 2.41 9.46 16.95; H174 0.72 8.82 18.92; H175 -1.47 7.76 17.82; C176 3.36 4.86 16.72; C177 3.39 5.73 15.61; C178 3.54 7.05 16.10; C179 3.54 7.00 17.51; C180 3.41 5.64 17.90; H181 3.25 3.79 16.68; H182 3.31 5.43 14.58; H183 3.60 7.95 15.50; H184 3.63 7.84 18.19; H185 3.39 5.27 18.91", "saddle 1": "Al100 1.81 5.15 11.35; Al109 3.59 3.13 11.72; Al110 2.73 7.81 11.74; O114 1.67 6.84 12.99; O121 0.64 4.32 12.49; O128 3.16 4.68 12.60; H135 0.89 7.43 12.96; H151 3.91 5.30 12.63; Sc155 1.86 6.40 15.23; C156 0.18 4.69 15.39; C157 1.38 3.91 15.37; C158 1.63 3.48 16.69; C159 0.64 4.00 17.53; C160 -0.24 4.76 16.74; H161 -0.38 5.08 14.55; H162 2.00 3.62 14.52; H163 2.48 2.89 17.01; H164 0.58 3.87 18.60; H165 -1.12 5.28 17.09; C166 0.17 8.04 15.58; C167 0.83 9.29 15.28; C168 0.75 10.10 16.40; C169 0.00 9.43 17.40; C170 -0.37 8.19 16.91; H171 -0.34 7.41 14.85; H172 1.48 9.46 14.42; H173 1.24 11.06 16.52; H174 -0.23 9.81 18.39; H175 -0.98 7.46 17.42; C176 3.91 5.68 16.48; C177 4.36 6.55 15.46; C178 3.83 7.83 15.72; C179 3.04 7.76 16.89; C180 3.10 6.43 17.36; H181 4.14 4.63 16.56; H182 5.02 6.25 14.65; H183 3.94 8.73 15.12; H184 2.47 8.56 17.32; H185 2.56 6.04 18.22", "saddle 2": "Al100 1.79 5.20 11.34; Al109 3.61 3.11 11.69; Al110 2.65 7.77 11.78; O114 1.63 6.62 12.80; O121 0.70 4.26 12.61; O128 3.18 4.65 12.64; H135 0.96 7.09 13.70; H151 3.95 5.26 12.65; Sc155 1.92 5.15 14.40; C156 -0.12 4.16 15.36; C157 0.48 2.87 15.20; C158 0.49 2.24 16.45; C159 -0.11 3.11 17.39; C160 -0.48 4.28 16.73; H161 -0.55 4.79 14.58; H162 0.90 2.44 14.30; H163 0.94 1.28 16.67; H164 -0.22 2.91 18.45; H165 -0.97 5.14 17.18; C166 0.39 7.41 15.08; C167 0.84 8.78 15.35; C168 -0.26 9.58 15.53; C169 -1.44 8.76 15.48; C170 -1.06 7.47 15.24; H171 0.84 6.66 15.75; H172 1.87 9.11 15.34; H173 -0.24 10.65 15.71; H174 -2.45 9.12 15.63; H175 -1.71 6.60 15.22; C176 3.91 4.28 15.61; C177 4.26 5.59 15.19; C178 3.46 6.50 15.90; C179 2.63 5.76 16.78; C180 2.91 4.40 16.61; H181 4.34 3.35 15.27; H182 5.00 5.84 14.44; H183 3.47 7.58 15.80; H184 1.91 6.17 17.47; H185 2.41 3.59 17.11", "the path's end": "Al100 1.79 5.22 11.31; Al109 3.61 3.10 11.70; Al110 2.62 7.73 11.80; O114 1.59 6.54 12.66; O121 0.68 4.23 12.56; O128 3.22 4.60 12.69; H135 -1.08 7.28 15.09; H151 3.98 5.22 12.69; Sc155 1.79 5.29 14.21; C156 -0.39 4.32 15.25; C157 0.45 3.15 15.21; C158 0.42 2.58 16.50; C159 -0.42 3.35 17.32; C160 -0.91 4.42 16.56; H161 -0.73 4.94 14.42; H162 0.98 2.73 14.37; H163 0.98 1.70 16.81; H164 -0.65 3.15 18.36; H165 -1.60 5.18 16.90; C166 -1.32 8.03 15.87; C167 -0.52 9.29 15.73; C168 -1.37 10.33 15.61; C169 -2.74 9.84 15.67; C170 -2.74 8.50 15.82; H171 -1.11 7.51 16.82; H172 0.56 9.33 15.74; H173 -1.09 11.37 15.49; H174 -3.62 10.48 15.64; H175 -3.60 7.86 15.93; C176 3.48 4.96 16.04; C177 3.95 6.05 15.27; C178 3.02 7.11 15.42; C179 1.99 6.66 16.27; C180 2.28 5.34 16.67; H181 3.96 3.99 16.13; H182 4.85 6.05 14.67; H183 3.06 8.08 14.94; H184 1.13 7.23 16.59; H185 1.65 4.71 17.28"}, "notes_on_the_results": {"doubts": ["At saddle 1 none of the step's own bonds is clearly forming or breaking: each is either well beyond a bond's length or little changed by the unstable mode, in which H164 moves most. So it's either a very loose saddle or that of another motion on the way, such as a group's turning. Values that rest on it are this path's, and a better path may lie lower."]}, "run_times": ["search for the step's paths with the learned potential PET-MAD and D3(BJ), 2 runs (185 atoms): 12,764 to 13,294 s each on 16 vCPUs (AMD EPYC, Intel Xeon).", "first guesses at the step's saddles with the learned potential PET-MAD and D3(BJ), 2 runs (185 atoms): 836 to 1,025 s each on 16 vCPUs (AMD EPYC, Intel Xeon).", "searches for saddles and their ends with a learned potential, and not DFT, 6 runs (185 atoms): 40 to 329 s each on one shared H100.", "turning groups about their bonds, with no energies, 2 runs: 4 s each on 4 vCPUs (AMD EPYC, Intel Xeon).", "relaxations with a learned potential, and not DFT, 3 runs (174 to 185 atoms): 44 to 64 s each on one shared H100.", "checks of the proposed structures with the learned potential PET-MAD and D3(BJ), 3 runs (185 atoms): 85 to 1,296 s each on 8 vCPUs (AMD EPYC, Intel Xeon).", "r²SCAN+rVV10 relaxation in VASP, with the learned potential PET-MAD choosing the steps, 15 runs (154 to 185 atoms): 477 to 2,984 s each on 32 vCPUs (AMD EPYC, Intel Xeon).", "r²SCAN+rVV10 single point in VASP, after a rough start in RPBE, 29 runs (154 to 185 atoms): 377 to 1,784 s each on 32 vCPUs (AMD EPYC, Intel Xeon).", "r²SCAN+rVV10 relaxation of a molecule in VASP, with the learned potential PET-MAD choosing the steps, 5 runs (11 to 31 atoms): 136 to 2,546 s each on 8 vCPUs (AMD EPYC, Intel Xeon).", "r²SCAN+rVV10 single point of a molecule in VASP, after a rough start in RPBE, 5 runs (11 to 31 atoms): 130 to 1,029 s each on 8 vCPUs (AMD EPYC, Intel Xeon).", "r²SCAN+rVV10 search for saddles and their ends in VASP, with the learned potential PET-MAD choosing the steps, 5 runs (185 atoms): 1,678 to 28,694 s each on 32 vCPUs (AMD EPYC, Intel Xeon).", "search for the lowest product with the learned potential PET-MAD and D3(BJ) (185 atoms): 1,012 s on 16 vCPUs (AMD EPYC).", "relaxations with the learned potential PET-MAD and D3(BJ) (174 atoms): 267 s on 16 vCPUs (Intel Xeon).", "rev-vdW-DF2 single point of a molecule in VASP, after a rough start in RPBE, 3 runs (11 to 31 atoms): 103 to 480 s each on 8 vCPUs (AMD EPYC).", "RPBE single point of a molecule in VASP, after a rough start in RPBE, 3 runs (11 to 31 atoms): 88 to 269 s each on 8 vCPUs (AMD EPYC).", "HSE06-D3(BJ) single point of a molecule in VASP, after a rough start in RPBE, 3 runs (11 to 31 atoms): 40 to 545 s each on 8 vCPUs (AMD EPYC).", "rev-vdW-DF2 single point in VASP, after a rough start in RPBE, 13 runs (154 to 185 atoms): 347 to 2,401 s each on 16 vCPUs (AMD EPYC, Intel Xeon).", "RPBE single point in VASP, after a rough start in RPBE, 13 runs (154 to 185 atoms): 199 to 1,797 s each on 16 vCPUs (AMD EPYC, Intel Xeon).", "HSE06-D3(BJ) single point in VASP, after a rough start in RPBE, 13 runs (154 to 185 atoms): 907 to 5,109 s each on 32 vCPUs (AMD EPYC, Intel Xeon).", "r²SCAN+rVV10 force constants by finite differences in VASP, 13 runs (154 to 185 atoms): 3,242 to 13,750 s each on 32 vCPUs (AMD EPYC, Intel Xeon).", "r²SCAN+rVV10 force constants by finite differences in VASP, 4 runs (11 to 31 atoms): 2,502 to 5,888 s each on 8 vCPUs (AMD EPYC)."]}